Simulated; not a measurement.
{"formula": "CuCr4RhSe8", "space_group": "F-43m", "property": "surface energy and work function", "of": {"face": "(1 1 1)", "terminations": ["Cr, with Cu at 0.70 Å beneath it as cut", "Rh, with 4 Se at 0.82 Å beneath it as cut"]}, "method": {"name": "r²SCAN on a slab", "program": "dft"}, "notes": ["The cut breaks 6.4 Cr–Se (2.55 Å), 2.1 Cu–Se (2.39 Å) and 2.1 Rh–Se (2.41 Å) bonds per nm², for the two new faces together.", "The slab's two sides differ, so its energy and stress are their means, and any pair of numbers is in the order of the terminations.", "The slab is bare and stoichiometric. A learned potential (PET-OMat) chose its cut and starting positions, from which r²SCAN relaxed it, with its middle held.", "The remaining notes are on the crystal's structure and ground state.", "Without a U, r²SCAN can turn an insulating sulfide or selenide with moments into a metal, as r²SCAN did GaV₄S₈ in our tests, though most such metals had no gap in HSE06 either.", "r²SCAN can give a metal moments that are too large, or that the real one lacks, and can choose the wrong order."], "caution": "Some of these results are doubtful; see the notes after them.", "values": {"mean_surface_energy_J_per_m2": null, "work_function_eV": null}, "structure": {"cell": {"a": 10.424}, "sites": [["Cu", "4a", 0, 0, 0], ["Cr", "16e", 0.6277, 0.6277, 0.6277], ["Rh", "4c", 0.25, 0.25, 0.25], ["Se", "16e", 0.3834, 0.3834, 0.3834], ["Se", "16e", 0.8678, 0.8678, 0.8678]], "relaxed_in": "r²SCAN", "starting_structure": "a calculated one from the Open Quantum Materials Database", "slab": {"atoms": 28, "thickness_A": 12.0, "surface_cell": {"a": 7.37, "b": 7.37, "gamma": 120.0}}}, "ground_state": {"method": "r²SCAN", "program": "dft", "energy_above_hull_meV_per_atom": 68, "magnetic_order": "ferromagnetic", "kind_of_order_is_decided_in_this_method": false}, "notes_on_the_results": {"notes": ["The slab, or the cell that it's set against, may not have kept the crystal's state of spins and orbitals. So its figures are unreliable, and none is given as a value.", "The remaining notes are on the crystal's structure and ground state.", "The magnetic order is undecided, since the lowest states are too close to rank with confidence."], "on_the_method": {"known_error": "None applies, since it gives no value."}}, "run_times": {"this_property": ["The learned potential PET-OMat, first guess at the structure, which DFT may not use (14 atoms): 9 s on 4 vCPUs (Intel Xeon).", "The learned potential PET-OMat, screening and relaxations of candidate slabs, 3 runs (at most 96 atoms): from 90 s (1 face) to 3.0 min (7 faces) on 16 vCPUs (AMD EPYC), summing to 6.3 min.", "r²SCAN relaxation in a fixed cell, 4 runs (spin-polarised, cell with vacuum): from 1.7 min (28 atoms, 25 k-points, 5 steps) to 8.1 min (42 atoms, 20 k-points, 9 steps) on 16 vCPUs (Intel Xeon), summing to 14 min.", "r²SCAN single point, 7 runs (spin-polarised): from 96 s (28 atoms, 64 k-points, cell with vacuum) to 4.4 min (14 atoms, 832 k-points) on 16 vCPUs, summing to 18 min.", "Together these used 10 vCPU-hours.", "These runs were for 4 cuts of its faces together."]}}